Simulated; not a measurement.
{"title": "HBr turning OH into H₂O, on hydroxylated monoclinic ZrO₂(-111), with 4.5 bridging OH per nm²", "sort": "an anion's removal by an acid", "process": "chemical etching, by neutral molecules or atoms in a vacuum, with no ions, light or solvent", "equation": "*Zr + *OH + HBr(g) → *Zr–Br + H₂O(g)", "notation": "A star marks an atom that is bound to the rest of the solid, a dot a dangling bond, and (g) one molecule or atom in the gas.", "surface": "hydroxylated monoclinic ZrO₂(-111), with 4.5 bridging OH per nm².", "molecules": ["HBr, hydrogen bromide"], "series": [{"series": "A molecule parts over two of the surface's atoms (the proton's relay: none; the surface: hydroxylated monoclinic ZrO₂(-111), with 4.5 bridging OH per nm²; the atoms to which its halves are drawn: Zr and OH)", "what_changes": "the etchant", "here": "HBr"}, {"series": "A molecule parts over two of the surface's atoms (the etchant: HBr; the proton's relay: none; the atoms to which its halves are drawn: a cation and OH)", "what_changes": "the surface and its site", "here": "hydroxylated monoclinic ZrO₂(-111), with 4.5 bridging OH per nm²; Zr and OH"}], "method": {"slab": "The slab was cut from the bulk crystal, with 3 trilayers, of which the lowest is held. Water was split on it, at places that were sought with the learned potential PET-MAD and ranked in r²SCAN+rVV10. Its back has the same ending, which is held too. For this record DFT relaxed all but the 45 held atoms of the slab's 126 (Zr₃₆H₁₂O₇₈), in a periodic cell of 11.97 by 12.18 Å at 114° (1.33 nm²) that is 25 Å high.", "dft": "Plane-wave PAW DFT, with a cutoff of 540 eV (around which the plane waves fade out), the Γ point alone, Gaussian smearing of 0.01 eV and a dipole correction. Each gas is one molecule in a box, at the same cutoff. Structures were converged on r²SCAN+rVV10's own forces, to 0.03 eV/Å unless a doubt says otherwise, by our optimiser, in which a learned potential only chooses the next point. Each energy is then a single point with a search for lower electronic states, magnetic ones included. The values in HSE06-D3(BJ), rev-vdW-DF2, RPBE and ωB97M-V are such single points on r²SCAN+rVV10's structures, and not those methods' own minima or saddles. RPBE has no dispersion term, so can put a state that dispersion binds, as it does a large adsorbed molecule, far too high.", "search": "Paths were searched with the potential PET-MAD (PET-MAD-S 1.6, learned from r²SCAN without spin), with D3(BJ) added. From 7 choices of reacting atoms it relaxed 240 poses with the bonds half made, tried to climb from 15 of them to saddles, and drove the bonds from 30 other starts, and found 16 paths, repeats included. The choices were of these sorts: over two bonded atoms; over two atoms that aren't bonded. 3 of the lowest paths were then tried in DFT. A path, or another reaction altogether, may exist. Beside those counts, a second search from 31 new starts, with another learned potential, offered DFT one further path. The lowest product was also sought by a second search, from new starts.", "zero_point_terms": "They are harmonic, from the vibrations of 6 atoms at and around the reacting bonds, with all the others held.", "warnings": "The optimiser's points go through the program's interface for dynamics, which can warn of a trajectory's energy whenever the search jumps to an unrelated structure. A real change of electronic state at a given structure shows against its single point, and is then listed as a doubt."}, "known_errors": ["This sort of step hasn't been checked against measurements. Where 17 saddles from the same search were set against experiments, mostly for small molecules on silicon and metals, r²SCAN+rVV10's energy from the gas was off by 0.38 eV on average (70% of their mean size), and too low in 16.", "In a random 44 steps with a whole barrier, a harder search from another seed moved that by a mean 0.04 eV (3%), and lowered no highest saddle by over 0.05 eV, but in two it found only a barrier 0.3 or 0.5 eV (5 or 48%) higher. Of eight with a partial or stray path, it lowered one by 1.05 eV (75% of those barriers' mean). Of 11 with no barrier, it gave a saddle in one. ", "Energies are electronic ones, extrapolated to no smearing, with no zero-point, thermal or entropy terms and no spin–orbit coupling. They hold for this slab and coverage, and the slab's size wasn't varied for this case."], "doubts": ["Some of these results are doubtful; see the notes after them."], "reacting_bonds": {"mechanism_searched": "The molecule's Br goes to Zr. Its H goes to OH, which leaves as H₂O.", "where_the_product's_search_began": "over two bonded atoms", "bonds_to_form": ["Zr103–Br127", "O119–H128"], "bonds_to_break": ["Br127–H128"], "bonds_free_to_break_or_stay": ["O119–Zr97", "O119–Zr103"]}, "outcome": "No path for this step was found, so the barrier is unknown. The search ended thus: “A fragment took another site first.” The product is the lowest that a separate search with the potential found, relaxed by DFT.", "values": [{"quantity": "barrier", "definition": "No path was found.", "eV": null}, {"quantity": "reaction energy", "definition": "The energy of the products apart less that of the reactants apart. It's negative where the step releases energy.", "eV": {"r²SCAN+rVV10": -0.75, "HSE06-D3(BJ)": -0.97, "rev-vdW-DF2": -0.66, "RPBE": -0.62, "ωB97M-V": -0.79}, "agreement": "The slab's 4 methods with dispersion agree on the sign, and span 0.31 eV, or 41% of r²SCAN+rVV10's value. RPBE, without dispersion, has the same sign as r²SCAN+rVV10.", "zero_point_term_to_add_eV": {"r²SCAN+rVV10": 0.05}}], "states": {"about": "All of these are r²SCAN+rVV10's, unless a key names another method. An atom's number is its place in the cell, and a bonded neighbour is any atom within about 1.3 times the sum of the covalent radii, which at a saddle can be a mere contact. Stiff vibrations are the harmonic ones above 1300 cm⁻¹, of the atoms around the reacting bonds alone. A slab's gap and edges are those of the whole thin slab at its k-points, surface states and underside included, so they aren't the material's own. Where a molecule has no bound empty level, its LUMO is a state of its box. The dipole is the whole cell's, and is positive where its positive end is on top.", "in_order": [{"state": "the surface before the step", "is": "a minimum", "lengths_Å": {"O119–Zr97": 2.19, "O119–Zr103": 2.36}, "stiff_vibrations_per_cm": [3778], "bonded_neighbours_Å": {"Zr97": "O110 2.08, O95 2.15, O89 2.16, O119 2.19, O107 2.20, O86 2.21, O77 2.27", "Zr103": "O82 2.07, O86 2.14, O107 2.17, O114 2.19, O117 2.22, O111 2.27, O119 2.36", "O119": "H125 0.96, Zr97 2.19, Zr103 2.36"}, "bader_charges_e": {"Zr97": 2.67, "Zr103": 2.7, "O119": -1.26}, "gap_eV": {"r²SCAN+rVV10": 4.43, "HSE06-D3(BJ)": 5.56}, "band_edges_from_the_vacuum_eV": {"r²SCAN+rVV10": {"highest_filled": -6.52, "lowest_empty": -2.09}, "HSE06-D3(BJ)": {"highest_filled": -7.22, "lowest_empty": -1.67}}, "dipole_e_Å": 0.0}, {"state": "the arriving gas", "is": "a molecule of HBr", "lengths_Å": {"Br127–H128": 1.42}, "stiff_vibrations_per_cm": [2637], "bonded_neighbours_Å": {"Br127": "H128 1.42", "H128": "Br127 1.42"}, "bader_charges_e": {"Br127": -0.13, "H128": 0.13}, "homo_lumo_gap_eV": {"r²SCAN+rVV10": 6.8, "HSE06-D3(BJ)": 7.31}}, {"state": "the surface after the step", "is": "a minimum", "lengths_Å": {"Zr103–Br127": 3.36}, "bonded_neighbours_Å": {"Zr97": "O110 2.06, O89 2.12, O95 2.16, O86 2.18, O107 2.21, O77 2.24, Br127 2.78", "Zr103": "O82 2.00, O86 2.15, O114 2.16, O107 2.18, O117 2.21, O111 2.21, Br127 3.36", "Br127": "Zr97 2.78, Zr103 3.36"}, "bader_charges_e": {"Zr97": 2.62, "Zr103": 2.68, "Br127": -0.72}, "gap_eV": {"r²SCAN+rVV10": 4.08, "HSE06-D3(BJ)": 5.03}, "band_edges_from_the_vacuum_eV": {"r²SCAN+rVV10": {"highest_filled": -6.58, "lowest_empty": -2.51}, "HSE06-D3(BJ)": {"highest_filled": -7.12, "lowest_empty": -2.1}}, "dipole_e_Å": -0.29, "other_bonds_since_the_reactants": "Zr97–Br127 formed"}, {"state": "the leaving gas", "is": "a molecule of H₂O", "lengths_Å": {"O119–H128": 0.96}, "stiff_vibrations_per_cm": [1642, 3811, 3913], "bonded_neighbours_Å": {"O119": "H128 0.96, H125 0.96", "H128": "O119 0.96"}, "bader_charges_e": {"O119": -1.13, "H128": 0.57}, "homo_lumo_gap_eV": {"r²SCAN+rVV10": 7.22, "HSE06-D3(BJ)": 7.97}}]}, "structures": {"about": "Positions in Å of the reacting groups and the atoms that hold them, with the vacuum along +z. The minima and saddles are r²SCAN+rVV10's. The slab is periodic in its plane, so two bonded atoms may be printed a cell apart.", "the surface before the step": "O77 7.30 1.99 12.11; O82 11.74 2.84 13.20; O86 9.00 3.66 13.40; O89 8.10 0.05 13.69; O95 6.59 3.88 14.25; Zr97 7.77 2.09 14.33; Zr103 10.62 3.54 14.79; O107 9.84 1.52 14.80; O110 5.85 1.49 14.87; O111 12.16 5.20 14.87; O114 9.65 5.47 15.12; O117 12.36 2.56 15.76; O119 8.65 3.14 16.03; H125 8.20 3.89 16.43", "the surface after the step": "O77 7.30 1.99 12.09; O82 11.77 2.87 13.17; O86 8.98 3.64 13.46; O89 8.10 0.07 13.68; O95 6.55 3.88 14.09; Zr97 7.71 2.07 14.29; Zr103 10.72 3.57 14.72; O107 9.78 1.60 14.89; O110 5.80 1.49 14.78; O111 12.21 5.20 14.86; O114 9.70 5.44 15.07; O117 12.39 2.56 15.75; Br127 8.08 3.24 16.78"}, "notes_on_the_results": {"doubts": ["Every OH bridges two Zr, whereas half of those on the like face of HfO₂ are terminal, so the two differ in their sites as well as their cation.", "One of the potential's lowest adsorbed complexes reacted as DFT relaxed it, by this step or another, so there may be a way with no barrier."]}, "run_times": ["search for the step's paths with the learned potential PET-MAD and D3(BJ), 2 runs (128 atoms): 3,305 to 6,408 s each on 16 vCPUs (AMD EPYC).", "starts for a second search with the learned potential PET-MAD and D3(BJ), 2 runs (128 atoms): 330 to 621 s each on 8 vCPUs (AMD EPYC).", "searches for saddles and their ends with a learned potential, and not DFT, 2 runs (128 atoms): 66 to 86 s each on one shared H100.", "single points on a second search's paths with the learned potential PET-MAD and D3(BJ), 2 runs (128 atoms): 156 to 314 s each on 4 vCPUs (AMD EPYC).", "r²SCAN+rVV10 relaxation, with the learned potential PET-MAD choosing the steps, 7 runs (125 to 128 atoms): 39 to 234 s each on 16 vCPUs (AMD EPYC, Intel Xeon).", "r²SCAN+rVV10 single point, with a search for lower electronic states, 7 runs (125 to 128 atoms): 95 to 140 s each on 16 vCPUs (AMD EPYC, Intel Xeon, Intel Xeon 6975P-C).", "r²SCAN+rVV10 relaxation of a molecule in the DFT code, with the learned potential PET-MAD choosing the steps, 2 runs (2 to 3 atoms): 13 to 23 s each on 8 vCPUs (AMD EPYC).", "r²SCAN+rVV10 single point of a molecule in the DFT code, with a search for lower electronic states, 2 runs (2 to 3 atoms): 16 to 18 s each on 8 vCPUs (AMD EPYC).", "r²SCAN+rVV10 search for saddles and their ends in the DFT code, with the learned potential PET-MAD choosing the steps, 2 runs (128 atoms): 8,418 to 8,492 s each on 16 vCPUs (AMD EPYC, Intel Xeon).", "search for the lowest product with the learned potential PET-MAD and D3(BJ) (128 atoms): 727 s on 16 vCPUs (AMD EPYC).", "first guesses at the step's saddles with the learned potential PET-MAD and D3(BJ) (128 atoms): 488 s on 16 vCPUs (AMD EPYC).", "relaxations with a learned potential, and not DFT (125 atoms): 14 s on one shared H100.", "checks of the proposed structures with the learned potential PET-MAD and D3(BJ) (128 atoms): 43 s on 8 vCPUs (AMD EPYC).", "relaxations with the learned potential PET-MAD and D3(BJ) (125 atoms): 49 s on 8 vCPUs (Intel Xeon).", "rev-vdW-DF2 single point of a molecule in the DFT code, with a search for lower electronic states, 2 runs (2 to 3 atoms): 11 to 15 s each on 8 vCPUs (AMD EPYC).", "RPBE single point of a molecule in the DFT code, with a search for lower electronic states, 2 runs (2 to 3 atoms): 6 to 10 s each on 8 vCPUs (AMD EPYC).", "HSE06-D3(BJ) single point of a molecule in the DFT code, with a search for lower electronic states, 2 runs (2 to 3 atoms): 13 to 19 s each on 8 vCPUs (AMD EPYC).", "ωB97M-V single point of a molecule in the DFT code, with a search for lower electronic states, 2 runs (2 to 3 atoms): 33 to 58 s each on 8 vCPUs (AMD EPYC).", "rev-vdW-DF2 single point, with a search for lower electronic states, 2 runs (125 to 126 atoms): 54 to 62 s each on 16 vCPUs (AMD EPYC).", "RPBE single point, with a search for lower electronic states, 2 runs (125 to 126 atoms): 43 to 47 s each on 16 vCPUs (AMD EPYC).", "HSE06-D3(BJ) single point, with a search for lower electronic states, 2 runs (125 to 126 atoms): 18 to 20 s each on one H100.", "ωB97M-V single point, with a search for lower electronic states (126 atoms): 36 s on one H200.", "ωB97M-V single point, with a search for lower electronic states (125 atoms): 44 s on one H100.", "r²SCAN+rVV10 force constants by finite differences in the DFT code, 2 runs (125 to 126 atoms): 252 to 255 s each on 16 vCPUs (AMD EPYC).", "r²SCAN+rVV10 force constants by finite differences in the DFT code, 2 runs (2 to 3 atoms): 20 to 49 s each on 8 vCPUs (AMD EPYC)."]}